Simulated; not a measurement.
{"capacitor": "A film of wurtzite Al₀.₆₇Sc₀.₃₃N (0001), 8 cation planes thick, at the polar bulk's lattice, between Mo(110) electrodes, with Sc in place of all the outermost cations at the top face", "model": "It's a periodic stack at 0 K, which starts as one domain with abrupt, coherent interfaces, though the search may move their outermost anions. One slab of the electrode joins the film's top to the next image's bottom, which shorts the capacitor. The cell's area is 82.9 Å², each plane has 9 of the film's cations, and the electrodes are strained onto it. The alloy is one ordered arrangement, with the same composition in every layer, and its rarer cations in zigzag chains of neighbours across the film, so its gap can differ from a random alloy's. Unless a change is named, the film starts stoichiometric, in whole bilayers. Polarisation is counted from the flat, layered form's, so it points to the metal-polar face.", "method": "Plane-wave PAW DFT in VASP 6.6.1 at 520 eV, with 3 irreducible k-points, Gaussian smearing of 0.15 eV and no spin. For each face the learned potential PET-MAD proposed structures, from a basin-hopping search of the registry and the outermost atoms' places, at one orientation of the electrode. Where it found several low ones, they were ranked by three DFT steps each, in a film of 6 cation planes whose middle was held as in the bulk. The whole stack's atoms and its third cell vector were then relaxed in r²SCAN+rVV10, with PET-MAD proposing the steps. Every other method is a single point on that structure. A barrier is the distance from the Fermi level to the film's band edge, extrapolated to its outermost cations along the straight line of the electrostatic potential at its middle's atoms, whose slope is the field. In a polar (001) fluorite that line is fitted with a tail from each face, which falls to 31% a plane, so its field is the one that the middle would have without the faces' distortions. r²SCAN+rVV10's edges are those of a crystal that repeats the film's middle, on a Γ-centred mesh and without spin–orbit coupling. Each other method's edges are those, moved by its difference from r²SCAN+rVV10 in the bulk. r²SCAN+rVV10, PBEsol, LDA and RPBE, whose gaps are too small, are each self-consistent in the whole stack, as is TASK, whose gap is wider. The values with HSE06's edges keep r²SCAN+rVV10's potential and Fermi level in the stack. The polarisation is the Berry phase of the crystal that repeats the middle, and the displacement field adds the electrons' response to the film's field, by PBEsol's optical permittivity. A layer's offset is null where it lacks a fifth or more of the bulk's anions. A contact is a pair within 1.2 times the sum of its covalent radii, and isn't a bond where anions lie between two metals.", "known_errors": "These ideal interfaces miss our marks against measured ones, which are rough, oxidised and full of defects. Our 52 barriers with HSE06's edges are a mean of 0.6 eV (28%) off, counting three that we couldn't calculate as wholly wrong, and their changes between electrodes 0.47 eV (94%), with 71% of signs right. In GaN the Fermi level always came out too near the valence band, by up to 1.2 eV. In our own tests, HSE06 in the whole stack differed from its edges alone by a mean of 0.15 eV, and by up to 0.7 (25%). An electrode twice as thick moved two stacks' barriers by up to 0.07 eV (3%), and Quantum ESPRESSO matched VASP's PBEsol barriers to a mean of 0.01 eV (under 1%). The barriers' changes on switching also miss our mark. Eight are a mean of 0.7 eV (130%) from measured ones, which is worse than guessing no change. SrRuO₃'s screening length on BaTiO₃ is 2.1 and 3.4 times two measured ones. An electrode twice as thick moved two stacks' changes by 0.05 eV (14 and 10%). The four built-in voltages that we checked against measurements were a mean of 1.3 V (about 190%) off, and two had the wrong sign. These energies have no measured values to be checked against. Faces of nearly the same energy can have very different barriers, and the search can miss a lower one. Between HfO₂, Hf₀.₅Zr₀.₅O₂ and ZrO₂ on one electrode, beyond the usual shift between those films, 30% of the barriers differed by over 0.25 eV (14% of their mean), and the worst by 2.5 eV, which can reverse the change on switching. So such a difference may come from the face that was found, and not from the film or electrode.", "doubts": ["Some of these results are doubtful; see the notes after them."], "the_film's_bulk": {"lattice": "stress-free", "atoms_in_its_cell": 12, "that_cell's_r²SCAN+rVV10_edges_A": [5.636, 5.657, 4.96], "angles_deg": [90.0, 90.0, 119.9], "gaps_eV": {"r²SCAN+rVV10": 3.28, "PBEsol": 2.8, "LDA": 2.75, "RPBE": 2.94, "TASK": 3.93, "HSE06": 4.2}, "the_polar_phase's_r²SCAN+rVV10_polarisation_across_the_film_uC_per_cm2": 106.3, "its_PBEsol_optical_permittivity": 5.7}, "the_electrodes": {"crystal": "bcc Mo", "face": "Mo(110)", "r²SCAN+rVV10_bulk_a_b_c_A": [3.14, 3.14, 3.14], "principal_strains_to_fit_the_film_percent": [3.6, -4.3], "atomic_planes": 5, "atoms_in_its_first_plane": {"Mo": 12}}, "on_switching": {"about": "Each polarity has its own lowest interfaces, so these include any change in their bonding or registry, which a real electrode may not follow. The effective screening length is ε₀ times the barrier's change over the displacement field's, and is negative where that bonding outweighs the imperfect screening.", "the_bottom_electrode": {"electron_barrier_with_the_polarisation_pointing_away_less_towards_it_eV": {"the_methods_agree_in_sign": "yes", "PBEsol_on_a_finer_k-mesh": -0.56}}, "the_top_electrode": {"electron_barrier_with_the_polarisation_pointing_away_less_towards_it_eV": {"r²SCAN+rVV10": -2.76, "PBEsol": -2.38, "LDA": -2.31, "RPBE": -2.46, "TASK": -3.1, "the_methods_agree_in_sign": "yes", "PBEsol_on_a_finer_k-mesh": -2.36}, "r²SCAN+rVV10_effective_screening_length_A": -0.103}, "built-in_voltage_as_the_top's_electron_barrier_less_the_bottom's_interpolated_to_no_displacement_field_V": {"the_methods_agree_in_sign": "yes"}, "mean_of_the_two_electron_barriers_upwards_less_downwards_eV": {"r²SCAN+rVV10": 1.08, "PBEsol": 0.9, "LDA": 0.88, "RPBE": 0.94, "TASK": 1.24, "the_methods_agree_in_sign": "yes"}, "energy_polarised_upwards_less_downwards_J_per_m2": {"r²SCAN+rVV10": 0.03, "PBEsol": 0.28, "LDA": 0.28, "RPBE": 0.03, "the_methods_agree_in_sign": "yes", "PBEsol_on_a_finer_k-mesh": 0.27}, "r²SCAN+rVV10_voltage_on_the_top_electrode_that_would_make_both_equally_stable_to_first_order_V": -0.01}, "what_the_change_does": {"about": "These are against the same capacitor with no change. The changed face was searched afresh, so they include any change in its reconstruction or registry, which can outweigh a small change's own effect.", "without_the_change": "It stays polar, with 103% of the bulk's polarisation across its middle.", "polarised_upwards": {"outcome": "It stays polar, with 106% of the bulk's polarisation across its middle.", "shift_of_the_top's_electron_barrier_eV": {"the_methods_agree_in_sign": "yes"}}, "polarised_downwards": {"outcome": "It stays polar, with 110% of the bulk's polarisation across its middle.", "shift_of_the_top's_electron_barrier_eV": {"r²SCAN+rVV10": -1.53, "PBEsol": -1.28, "LDA": -1.25, "RPBE": -1.32, "TASK": -1.79, "the_methods_agree_in_sign": "yes"}}}, "polarised_upwards": {"outcome": "It stays polar, with 106% of the bulk's polarisation across its middle.", "between_the_outermost_cation_planes_A": 17.66, "barriers_at_the_bottom_and_top_eV": {"HSE06's edges on r²SCAN+rVV10's line-up": {"for_electrons": [1.35, 2.62], "for_holes": [2.95, 1.68]}, "r²SCAN+rVV10": {"for_electrons": [1.01, 2.29], "for_holes": [2.38, 1.1]}, "PBEsol": {"for_electrons": [0.78, 1.93], "for_holes": [2.12, 0.97]}, "LDA": {"for_electrons": [0.74, 1.86], "for_holes": [2.11, 0.99]}, "RPBE": {"for_electrons": [0.87, 2.05], "for_holes": [2.17, 0.99]}, "TASK": {"for_electrons": [1.34, 2.69], "for_holes": [2.69, 1.34]}, "PBEsol_on_a_finer_k-mesh": {"for_electrons": [0.78, 1.92], "for_holes": [2.12, 0.98]}}, "r²SCAN+rVV10_in_the_middle": {"upward_polarisation_of_its_structure_at_no_field_uC_per_cm2": 112.2, "upward_displacement_field_uC_per_cm2": 115.9, "strain_across_the_film_percent": 0.8}, "r²SCAN+rVV10_cation_planes_from_the_bottom": {"height_A": [0.0, 2.49, 4.99, 7.49, 10.0, 12.48, 14.96, 17.66], "cations'_offset_above_their_layer's_anions_A": [0.56, 0.53, 0.54, 0.55, 0.54, 0.53, 0.53, 0.75], "that_offset_in_the_bulk_A": [0.5, 0.5, 0.5, 0.5, 0.5, 0.5, 0.5, 0.5], "states_at_the_Fermi_level_per_eV_and_cation": [0.038, 0.0037, 0.00046, 6e-05, 0.00012, 0.00065, 0.0055, 0.096], "cations'_mean_Bader_charge_e": [2.18, 2.22, 2.22, 2.22, 2.22, 2.22, 2.23, 1.74]}, "r²SCAN+rVV10_interfaces": {"bottom": {"outermost_cations_to_the_electrode's_first_plane_A": 2.56, "that_plane's_buckling_A": 0.29, "outermost_non-metals'_heights_beyond_those_cations_A": {"N": [0.22, 0.24, 0.42, 0.46, 0.65, 0.68, 0.7, 0.83, 0.88]}, "contacts_from_the_film_to_the_electrode": [{"pair": "N–Mo", "per_nm2": 20.5, "shortest_and_mean_A": [2.06, 2.34]}, {"pair": "Al–Mo", "per_nm2": 13.3, "shortest_and_mean_A": [2.67, 2.92]}, {"pair": "Sc–Mo", "per_nm2": 15.7, "shortest_and_mean_A": [2.75, 3.29]}], "Bader_charge_of_the_electrode's_nearer_half_e_per_nm2": 3.54, "outermost_non-metals'_mean_Bader_charges_e": {"N": -2.01}, "search": "PET-MAD relaxed 192 structures, and DFT tried 4. In J/m² over the chosen one they had 0.00, 0.31, 0.23, 0.30 in r²SCAN+rVV10, roughly, and 0.00, 0.25, 0.29, 0.30 on PET-MAD."}, "top": {"outermost_cations_to_the_electrode's_first_plane_A": 2.88, "that_plane's_buckling_A": 0.1, "outermost_non-metals'_heights_beyond_those_cations_A": {"N": [-0.78, -0.78, -0.78, -0.77, -0.76, -0.76, -0.72, -0.71, -0.66]}, "contacts_from_the_film_to_the_electrode": [{"pair": "Sc–Mo", "per_nm2": 33.8, "shortest_and_mean_A": [2.97, 3.4]}], "Bader_charge_of_the_electrode's_nearer_half_e_per_nm2": -4.02, "outermost_non-metals'_mean_Bader_charges_e": {"N": -1.88}, "search": "PET-MAD relaxed 192 structures, and DFT tried 4. In J/m² over the chosen one they had 0.06, 0.00, 0.03, 0.16 in r²SCAN+rVV10, roughly, and -0.02, 0.00, 0.01, 0.03 on PET-MAD."}}, "r²SCAN+rVV10_structure": {"formula": "Sc30N72Al42Mo60", "cell_A": [[5.636, 0.0, 0.0], [-2.818, 14.715, 0.0], [1.26, 7.001, 31.925]], "only_these_atoms_are_printed": "those from 0.7 Å inside the outermost cations' planes to 3.7 Å outside", "atoms_x_y_z_A": "Mo -0.52 10.30 -2.72; Mo 4.45 0.38 -2.65; Mo 1.82 7.59 -2.65; Mo 3.85 5.17 -2.61; Mo 0.72 12.54 -2.59; Mo 0.05 2.65 -2.54; Mo 1.70 0.12 -2.53; Mo 2.70 2.78 -2.51; Mo -1.11 7.82 -2.51; Mo 0.77 5.27 -2.47; Mo -2.29 12.53 -2.46; Mo 2.31 9.91 -2.43; N -0.90 11.61 -0.88; N 4.43 1.83 -0.83; N 1.90 12.92 -0.70; N 1.56 2.99 -0.68; N 1.71 6.63 -0.65; N -1.02 7.97 -0.46; N -0.88 4.91 -0.42; N 2.14 9.81 -0.24; N -0.82 14.66 -0.22; Sc 0.03 9.73 -0.08; Sc 5.57 0.05 -0.06; Sc 2.65 4.83 -0.05; Al 0.08 13.04 0.00; Al 2.72 1.62 0.01; Al 2.93 11.47 0.02; Al 2.83 8.07 0.04; Al -0.16 3.23 0.05; Al -0.03 6.52 0.08; N 2.82 14.68 17.00; Sc -0.92 4.87 17.61; Sc 1.93 9.78 17.62; Sc -0.90 14.69 17.64; Sc 1.89 3.22 17.64; Sc 1.87 6.52 17.66; Sc -0.93 11.41 17.66; Sc 1.87 13.03 17.67; Sc -0.93 8.15 17.71; Sc 4.72 1.62 17.71; Mo -2.69 14.65 20.48; Mo 2.05 4.85 20.49; Mo 1.05 2.39 20.51; Mo 3.85 2.42 20.53; Mo 2.04 12.15 20.54; Mo 2.98 7.33 20.54; Mo 0.17 14.66 20.55; Mo 1.03 9.74 20.55; Mo -1.75 9.79 20.55; Mo 0.17 7.28 20.55; Mo -0.78 12.23 20.56; Mo -0.77 4.82 20.58"}}, "polarised_downwards": {"outcome": "It stays polar, with 110% of the bulk's polarisation across its middle.", "between_the_outermost_cation_planes_A": 17.51, "barriers_at_the_bottom_and_top_eV": {"HSE06's edges on r²SCAN+rVV10's line-up": {"for_electrons": [1.94, -0.13], "for_holes": [2.45, 4.53]}, "r²SCAN+rVV10": {"for_electrons": [1.61, -0.47], "for_holes": [1.87, 3.95]}, "PBEsol": {"for_electrons": [1.35, -0.45], "for_holes": [1.64, 3.44]}, "LDA": {"for_electrons": [1.29, -0.46], "for_holes": [1.65, 3.4]}, "RPBE": {"for_electrons": [1.45, -0.41], "for_holes": [1.68, 3.54]}, "TASK": {"for_electrons": [1.95, -0.4], "for_holes": [2.17, 4.52]}, "PBEsol_on_a_finer_k-mesh": {"for_electrons": [1.34, -0.44], "for_holes": [1.65, 3.43]}}, "upward_field_in_the_film_MV_per_cm": {"r²SCAN+rVV10": -11.9, "PBEsol": -10.3, "LDA": -10.0, "RPBE": -10.6, "TASK": -13.4}, "r²SCAN+rVV10_in_the_middle": {"upward_polarisation_of_its_structure_at_no_field_uC_per_cm2": -116.4, "upward_displacement_field_uC_per_cm2": -122.4, "strain_across_the_film_percent": 1.1}, "r²SCAN+rVV10_cation_planes_from_the_bottom": {"height_A": [0.0, 2.54, 5.04, 7.55, 10.06, 12.56, 15.07, 17.51], "cations'_offset_above_their_layer's_anions_A": [-0.59, -0.56, -0.56, -0.56, -0.56, -0.56, -0.65, -0.87], "that_offset_in_the_bulk_A": [-0.5, -0.5, -0.5, -0.5, -0.5, -0.5, -0.5, -0.5], "states_at_the_Fermi_level_per_eV_and_cation": [0.061, 0.013, 0.0014, 0.00041, 0.00079, 0.0045, 0.036, 0.17], "cations'_mean_Bader_charge_e": [2.01, 2.22, 2.22, 2.22, 2.22, 2.22, 2.19, 1.73]}, "r²SCAN+rVV10_interfaces": {"bottom": {"outermost_cations_to_the_electrode's_first_plane_A": 2.59, "that_plane's_buckling_A": 0.33, "outermost_non-metals'_heights_beyond_those_cations_A": {"N": [-0.68, -0.65, -0.64, -0.62, -0.62, -0.62, -0.59, -0.49, -0.42]}, "contacts_from_the_film_to_the_electrode": [{"pair": "Al–Mo", "per_nm2": 19.3, "shortest_and_mean_A": [2.75, 3.01]}, {"pair": "Sc–Mo", "per_nm2": 15.7, "shortest_and_mean_A": [2.77, 3.42]}], "Bader_charge_of_the_electrode's_nearer_half_e_per_nm2": -3.32, "outermost_non-metals'_mean_Bader_charges_e": {"N": -2.21}, "search": "PET-MAD relaxed 192 structures, and DFT tried 4. In J/m² over the chosen one they had 0.00, 0.04, 0.25, 0.27 in r²SCAN+rVV10, roughly, and 0.00, 0.20, 0.25, 0.26 on PET-MAD."}, "top": {"outermost_cations_to_the_electrode's_first_plane_A": 2.63, "that_plane's_buckling_A": 0.33, "outermost_non-metals'_heights_beyond_those_cations_A": {"N": [0.38, 0.47, 0.64, 0.9, 0.98, 1.07, 1.09, 1.12, 1.16]}, "contacts_from_the_film_to_the_electrode": [{"pair": "N–Mo", "per_nm2": 22.9, "shortest_and_mean_A": [2.05, 2.2]}, {"pair": "Sc–Mo", "per_nm2": 38.6, "shortest_and_mean_A": [2.75, 3.24]}], "the_film_is_reconstructed_here": "Its outermost cations lie up to 1.8 Å from the bulk's sites.", "Bader_charge_of_the_electrode's_nearer_half_e_per_nm2": 4.77, "outermost_non-metals'_mean_Bader_charges_e": {"N": -1.64}, "search": "PET-MAD relaxed 192 structures, and DFT tried 4. In J/m² over the chosen one they had 0.00, 0.09, 0.09, 0.14 in r²SCAN+rVV10, roughly, and 0.00, 0.07, 0.07, 0.14 on PET-MAD."}}, "r²SCAN+rVV10_structure": {"formula": "Sc30N72Al42Mo60", "cell_A": [[5.636, 0.0, 0.0], [-2.818, 14.715, 0.0], [1.364, -2.176, 31.581]], "only_these_atoms_are_printed": "those from 0.7 Å inside the outermost cations' planes to 3.7 Å outside", "atoms_x_y_z_A": "Mo 3.63 9.86 -2.77; Mo -0.12 14.71 -2.72; Mo 0.78 2.51 -2.65; Mo 1.79 4.91 -2.65; Mo -0.98 12.24 -2.61; Mo 3.60 2.42 -2.60; Mo 1.85 12.25 -2.59; Mo 4.53 4.86 -2.57; Mo 2.68 7.44 -2.54; Mo -0.15 7.31 -2.53; Mo 0.78 9.83 -2.45; Mo 5.59 0.01 -2.44; Al -1.95 13.06 -0.07; Al 0.91 11.49 -0.02; Al 3.79 6.53 -0.02; Al 0.97 8.15 -0.02; Al 0.96 1.69 -0.02; Sc 3.71 9.86 0.00; Sc 0.83 14.70 0.03; Al 3.79 3.31 0.04; Sc 0.91 4.92 0.08; N 0.11 0.03 0.42; N 0.18 9.81 0.49; N 2.76 8.03 0.59; N -0.16 12.92 0.62; N 2.98 4.93 0.62; N 2.75 1.81 0.62; N -0.07 6.70 0.64; N 2.69 11.62 0.65; N -0.06 3.14 0.68; Sc 1.74 9.83 17.37; Sc -1.01 14.66 17.38; Sc 1.87 13.04 17.40; Sc -0.90 11.48 17.44; Sc 4.64 5.03 17.47; Sc -1.03 8.22 17.49; Sc 1.82 6.73 17.51; Sc 4.49 1.71 17.76; Sc 1.73 3.10 17.76; N 1.00 4.97 17.89; N 3.61 9.90 17.98; N -1.91 13.05 18.15; N 1.00 11.42 18.41; N 3.72 3.53 18.49; N 0.81 14.48 18.58; N 0.78 8.34 18.60; N 3.72 6.69 18.63; N 0.71 1.29 18.67; Mo 0.40 10.07 20.02; Mo 1.11 5.07 20.04; Mo 3.35 10.14 20.05; Mo 2.21 0.47 20.07; Mo 2.25 7.59 20.08; Mo 1.01 12.67 20.11; Mo -1.65 12.62 20.14; Mo -0.55 7.56 20.14; Mo 4.00 5.17 20.16; Mo 5.02 0.31 20.18; Mo 0.36 2.71 20.33; Mo 3.16 2.73 20.34"}}, "notes_on_the_results": {"doubts": ["With the film polarised downwards, in r²SCAN+rVV10 a band edge at a face is past the Fermi level, so carriers have spilled into the film. "]}, "run_times": ["r²SCAN+rVV10 relaxation of the film's bulk crystal in VASP (12 atoms): 1,844 s on 32 vCPUs (AMD EPYC).", "r²SCAN+rVV10, PBEsol, LDA, RPBE, TASK band edges of the film's bulk crystal in VASP (12 atoms): 82 s on 32 vCPUs (Intel Xeon).", "HSE06 band edges of the film's bulk crystal in VASP (12 atoms): 927 s on 32 vCPUs (AMD EPYC).", "r²SCAN+rVV10 Berry phases and PBEsol optical permittivity of the film's bulk crystal in VASP (12 atoms): 672 s on 32 vCPUs (AMD EPYC).", "r²SCAN+rVV10 relaxation of an electrode's bulk crystal in VASP (2 atoms): 164 s on 16 vCPUs (AMD EPYC).", "search for an interface's structure with the learned potential PET-MAD, 4 runs (132 atoms): 606 to 781 s each on 32 vCPUs (AMD EPYC).", "first relaxation of a capacitor with the learned potential PET-MAD, 18 runs (168 to 204 atoms): 15 to 28 s each on 8 vCPUs (AMD EPYC, Intel Xeon).", "r²SCAN+rVV10 relaxation of a capacitor in VASP, with steps from PET-MAD, 19 runs (168 to 204 atoms): 2,384 to 8,159 s each on 32 vCPUs (AMD EPYC, Intel Xeon).", "r²SCAN+rVV10 single point of a capacitor in VASP, with Bader charges by critic2, 3 runs (204 atoms): 1,691 to 2,396 s each on 32 vCPUs (AMD EPYC, Intel Xeon).", "PBEsol, LDA, RPBE single points of a capacitor in VASP, 3 runs (204 atoms): 2,003 to 2,786 s each on 32 vCPUs (AMD EPYC, Intel Xeon).", "PBEsol single point of a capacitor in VASP, 3 runs (204 atoms): 1,101 to 1,665 s each on 32 vCPUs (AMD EPYC, Intel Xeon).", "r²SCAN+rVV10 single point of a capacitor with spin in VASP, 3 runs (204 atoms): 2,960 to 8,460 s each on 32 vCPUs (Intel Xeon).", "TASK single point of a capacitor in VASP, 3 runs (204 atoms): 1,818 to 3,376 s each on 32 vCPUs (AMD EPYC, Intel Xeon).", "r²SCAN+rVV10 band edges and Berry phase of a crystal that repeats the film's middle in VASP, 3 runs (12 atoms): 95 to 150 s each on 32 vCPUs (AMD EPYC, Intel Xeon)."]}